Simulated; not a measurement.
{"property": "capture of carriers at a defect's level", "host": "4H-SiC", "formula": "SiC", "space_group": "P6_3mc", "defect": "C on a site of Si next to Mg on a site of Si", "symbol": "C_Si–Mg_Si", "level": "(+1/0)", "lies_on": "the hexagonal site of Si and the quasi-cubic site of Si", "series": ["Capture at the levels of C_Si–Mg_Si in 4H-SiC", "Capture at the (+1/0) level of C_Si in 4H-SiC, alone and with a neighbouring defect", "Capture at the (+1/0) level of Mg_Si in 4H-SiC, alone and with a neighbouring defect"], "method": "Every value is calculated by DFT, and not measured, in our plane-wave PAW DFT code. Each is under its method's name: the screened hybrid HSE06; DD-r²SCAN, which is r²SCAN with a share of 1/ε∞ = 0.151 of unscreened exact exchange; the middle-range hybrid HISS; or plain r²SCAN, whose gap is too narrow. The cell has 160 sites, on r²SCAN's lattice, with a shifted 2×2×2 k-mesh and smooth cutoffs centred on 390 eV (HSE06, DD-r²SCAN, HISS and r²SCAN). Each charge's start came from a search of many sites, shapes and spins in r²SCAN and HSE06, on an earlier build. HSE06 relaxed those starts. To find two states that a downhill path joins, one charge's structure is then given the other charge and relaxed. Each method relaxed both states at those spins, and followed each along the line through the minima, with closed shells kept unpolarised. Lower electronic states were searched for at both minima's structures, and not at the other points. The points take a looser SCF tolerance than the default, which moved a test's energy by under 0.2 meV. Where the carrier leaves its orbital on the defect, the difference of the two curves is extended as a straight line. Levels have Kumagai and Oba's correction (Phys. Rev. B 89, 195205), and count from that method's own band edges. The ions beyond the cell are added, as a second vibration that a point charge displaces, to the relaxation energies, Huang–Rhys factors, light, barriers and cross-sections. Cross-sections follow Alkauskas, Yan and Van de Walle (Phys. Rev. B 90, 075202), on each method's anharmonic curves. All take HSE06's electron–phonon coupling with the bands within 26 meV of the edge, uncorrected for the cell's charge, and a point charge's Sommerfeld factor at HSE06's harmonic mean mass. That analysis is by our own code. There is no spin–orbit coupling, dispersion term, vibrational entropy or narrowing of the gap by vibrations.", "lab_check": {"result": "This kind missed most of the marks that were set before it was compared with measurements. Only its levels passed. The figures are HSE06's, mostly for Si, Ge and GaN, and no gate oxide or silicon nitride was checked.", "levels": "Passed in HSE06 and DD-r²SCAN, and missed in the other two. 55 of 57 were found, and missed by 0.13 eV on average (10% of the gap), and by up to 0.67. DD-r²SCAN's missed by 0.13, HISS's by 0.18 and r²SCAN's by 0.28. Differences within a host missed by 0.14 eV, which is 90% of their mean size, though those over 0.2 eV had the right sign in 93% of pairs. The only three in oxides (Ga₂O₃ and ZnO) were all about 0.4 eV too shallow (34 to 71% of their depth). HSE06's gaps of GaN and AlN are 8% too narrow, and the other hybrids' 5 to 16% too wide. Oxides' gaps may be further off.", "relaxation_energies": "Missed. 20 were too large by 0.17 eV on average (53% of the measured mean), as an offset and not a factor, and the other hybrids' were larger still. In GaN about 0.07 eV of that comes from how the measured ones are defined. Changes within a host were good to 28%, and those over 0.1 eV had the right sign in 96% of pairs. Ten phonon energies were 37% too low, largely as they leave out the ions beyond the cell.", "light": "Missed. All 16 energies were too low, by 0.45 eV on average (17%; DD-r²SCAN's missed by 12% and HISS's by 11%) and by up to 1.3 in ZnO, though changes over 0.2 eV within a host all had the right sign. Ten widths in GaN were within 11% on average, but their order was unreliable.", "cross_sections": "Missed badly. 30 of 44 got a value. The 16 that release under three times their relaxation energy were off by a median factor of 10, and by up to 10⁵. The other 14 were off by a median factor of about 6,000, and by up to 10¹⁰ or more, nearly all too low, as were all 7 at attractive centres.", "barriers": "Missed. The cross-sections' own had a value for only 11, which missed by 0.02 eV on average, or as much as their size. Of the 16 classical barriers on the curves, 8 were under 0.1 eV, and the rest were 0.12 to 2.3 eV. So a high barrier or a small cross-section here doesn't show that the real capture is slow."}, "known_error": "A random sample, of 69 levels of 25 defects, was repeated in HSE06 in a cell about twice as large, at one k-point. In gaps over 2 eV the levels moved by 0.3% of the gap on average, the relaxation energies by 1.5% of their mean and the barriers by 5% of theirs. In narrower gaps those were 1.3%, 7% and 27%, the last mostly in a few cases. Cross-sections typically moved under twofold, but at worst by over 10⁵ (in Ge). By the later, fuller set of those repeats, about one in nine distances between the minima, and one in seven Huang–Rhys factors, moved by 10% or more. Searching 26 crossings in all coordinates changed their barriers by about 20% of their mean, and lowered 5 by over 0.1 eV. In a small cell, VASP's HSE06 repeated 172 sums of the two relaxation energies to 0.3% of their mean in the wider gaps, and to 0.5% in the narrower. In one more it ended in another electronic state, and was 55% higher. A barrier that rests on an extended curve is rough. Searching 61 defects again, with three times the random moves, found a lower state at 7 of their 183 stable charges (4%).", "definitions": "Q is the mass-weighted distance along the straight line from the higher charge's minimum (x = 0) to the lower's (x = 1). A charge's relaxation energy is its energy at the other's structure above its own minimum. Its phonon energy is from the cell's curvature along Q about that minimum, and its Huang–Rhys factor counts the phonons in its relaxation. A barrier on the curves is the least classical energy at which the two states meet, with the carrier at its band's edge. Tunnelling or a crossing off the line can make a real activation energy far lower, and a repulsive centre's field adds to it. Marcus's is (released − λ)²/4λ, for the mean relaxation energy λ, where the two are within twofold. A capture is inverted if it releases more than the final charge's relaxation energy. Light's energies are vertical ones, between the level and that band's edge. They're given where they lie in the gap and both charges keep the carrier on the defect, and don't show that it glows. A width is at half height, for a Gaussian. It takes one vibration along the line for all those in the cell, and so is narrower than they would give wherever soft and stiff ones both take part. A cross-section is for direct capture by many phonons alone, into one final structure, and is the coefficient over √(3kT/m), with the density-of-states mass. It leaves out capture through excited or hydrogen-like states, other vibrations, Auger capture and light, so a real one can be far larger. The carrier is taken to be in its band, though many oxides trap holes by themselves. A host's atom between the sites, with an empty site beside it, has sometimes just swung aside by about 1 Å, with its bonds whole. A small v is a vacancy.", "notes_with_values_in_HSE06_unless_they_name_another_method": ["Some of these results are doubtful; see the notes after them."], "band_gap_eV": {"HSE06": 3.14, "DD-r²SCAN": 3.5, "HISS": 3.68, "r²SCAN": 2.61}, "level_above_valence_band_eV": {"HSE06": 0.32, "DD-r²SCAN": 0.45, "HISS": 0.51, "r²SCAN": 0.04}, "distance_between_the_minima_u½Å": {"HSE06": 0.83, "DD-r²SCAN": 0.83, "HISS": 0.9, "r²SCAN": 0.64}, "longest_move_of_an_atom_Å": {"HSE06": 0.09, "DD-r²SCAN": 0.09, "HISS": 0.1, "r²SCAN": 0.07}, "part_of_each_relaxation_energy_from_ions_beyond_the_cell_eV": 0.09, "states": [{"charge": 1, "net_spin_μB": 3, "structure_in_HSE06": "One C lies 0.58 Å from a 4-fold site of Si, with 3 C at 1.42 to 1.55 Å. One Mg lies on a 4-fold site of Si, with 4 C at 2.14 to 2.22 Å. Those two atoms are 3.08 Å apart.", "relaxation_energy_eV": {"HSE06": 0.31, "DD-r²SCAN": 0.32, "HISS": 0.39, "r²SCAN": 0.21}, "phonon_energy_meV": {"HSE06": 51, "DD-r²SCAN": 53, "HISS": 56, "r²SCAN": 50}, "Huang_Rhys_factor": {"HSE06": 5.1, "DD-r²SCAN": 5.1, "HISS": 6.1, "r²SCAN": 3.1}}, {"charge": 0, "net_spin_μB": 2, "structure_in_HSE06": "One C lies 0.58 Å from a 4-fold site of Si, with 3 C at 1.42 to 1.56 Å. One Mg lies on a 4-fold site of Si, with 4 C at 2.07 to 2.20 Å. Those two atoms are 3.15 Å apart.", "relaxation_energy_eV": {"HSE06": 0.34, "DD-r²SCAN": 0.35, "HISS": 0.44, "r²SCAN": 0.23}, "phonon_energy_meV": {"HSE06": 58, "DD-r²SCAN": 59, "HISS": 62, "r²SCAN": 55}, "Huang_Rhys_factor": {"HSE06": 5.0, "DD-r²SCAN": 5.2, "HISS": 6.4, "r²SCAN": 3.2}}], "electron_capture": {"reaction": "C_Si–Mg_Si(+1) + e⁻ → C_Si–Mg_Si(0)", "centre": "attractive", "energy_released_eV": {"HSE06": 2.82, "DD-r²SCAN": 3.05, "HISS": 3.17, "r²SCAN": 2.57}, "barrier_rests_on_an_extended_curve_in": "HSE06, DD-r²SCAN, HISS and r²SCAN", "barrier_on_the_curves_eV": {"HSE06": "over 2.5", "DD-r²SCAN": "over 2.5", "HISS": "over 2.5", "r²SCAN": "over 2.5"}, "Marcus's_barrier_eV": {"HSE06": "over 2.5", "DD-r²SCAN": "over 2.5", "HISS": "over 2.5", "r²SCAN": "over 2.5"}, "emitted_light_eV": {"HSE06": 2.49, "DD-r²SCAN": 2.7, "HISS": 2.73, "r²SCAN": 2.34}, "its_width_at_0_K_eV": {"HISS": 0.42, "r²SCAN": 0.31}, "absorbed_light_that_frees_the_carrier_eV": {"HSE06": 3.13, "DD-r²SCAN": 3.38, "HISS": 3.57}, "doubts_on_the_cross_section": "In HSE06 the capture releases over three times its relaxation energy, where one vibration gives far too little, and other routes usually take over. An attractive centre often captures much faster through its hydrogen-like states.", "direct_multiphonon_cross_section_at_300_K_cm²": {"HSE06": "under 1e-24", "DD-r²SCAN": "under 1e-24", "HISS": "under 1e-24", "r²SCAN": "under 1e-24"}, "in_HSE06": {"coupling_eV_per_u½Å": 0.0029, "coupling_taken_at": "C_Si–Mg_Si(0)", "Sommerfeld_factor_at_300_K": 9.5}}, "hole_capture": {"reaction": "C_Si–Mg_Si(0) + h⁺ → C_Si–Mg_Si(+1)", "centre": "neutral", "energy_released_eV": {"HSE06": 0.32, "DD-r²SCAN": 0.45, "HISS": 0.51, "r²SCAN": 0.04}, "barrier_on_the_curves_eV": {"HSE06": 0.0, "DD-r²SCAN": 0.02, "HISS": 0.01, "r²SCAN": 0.04}, "Marcus's_barrier_eV": {"HSE06": 0.0, "DD-r²SCAN": 0.01, "HISS": 0.0, "r²SCAN": 0.04}, "emitted_light_eV": {"DD-r²SCAN": 0.13, "HISS": 0.11}, "absorbed_light_that_frees_the_carrier_eV": {"HSE06": 0.65, "DD-r²SCAN": 0.8, "HISS": 0.95, "r²SCAN": 0.27}, "doubts_on_the_cross_section": "The coupling was taken at a minimum beyond the stretch over which the curves follow one orbital, so it may be another orbital's.", "direct_multiphonon_cross_section_at_300_K_cm²": {"HSE06": 3.2e-15, "DD-r²SCAN": 2.5e-15, "HISS": 3e-15, "r²SCAN": 5.8e-16}, "its_range_among_the_hybrids_in_decades": 0.1, "in_HSE06": {"coupling_eV_per_u½Å": 0.031, "coupling_taken_at": "C_Si–Mg_Si(+1)", "Sommerfeld_factor_at_300_K": 1.0, "coefficient_at_300_K_cm³_per_s": 2.9e-08, "cross_section_cm²": {"150 K": 4.6e-15, "450 K": 2.4e-15}, "its_activation_energy_near_300_K_eV": -0.02}}, "agreement_between_methods": {"the_level_lies": {"in the gap's lower half": "HSE06, DD-r²SCAN, HISS and r²SCAN"}, "the_lower_barrier_on_the_curves_is": {"the hole's": "HSE06, DD-r²SCAN, HISS and r²SCAN"}, "the_electron's_capture_is": {"inverted": "HSE06, DD-r²SCAN, HISS and r²SCAN"}, "the_hole's_capture_is": {"inverted": "HSE06, DD-r²SCAN and HISS", "not inverted": "r²SCAN"}, "range_of_λ_among_the_hybrids_as_percent_of_its_mean": 26}, "atoms_in_HSE06": {"orbital_that_takes_the_carrier": "By Löwdin's projections at x = 0.5 and one k-point, which can make like atoms differ, it has 33% on C6 (mostly p) and 28% on C7 (mostly p), and 7% on the half of the atoms that is furthest from the defect.", "bonds_and_near_distances_that_change_most_Å_from_+1_to_0": ["C7–Mg1 2.220 → 2.124", "C6–Mg1 2.139 → 2.069", "C2–Mg1 2.146 → 2.202", "Si1–C6 1.866 → 1.817", "C5–Mg1 2.138 → 2.186", "Si3–C7 1.861 → 1.822"], "columns": "atom | place at x = 0, in Å from the defect's middle | move to x = 1, in Å | moments at x = 0 and 1, in μB | Bader charges likewise", "nearest_atoms": ["C1 | 0.94 0.55 -1.09 | -0.01 0.00 0.01 | 0.00 0.00 | 0.00 -0.01", "Mg1 | -0.94 -0.55 1.09 | -0.02 -0.05 0.07 | 0.12 0.07 | 1.62 1.63", "C2 | 0.79 0.46 0.32 | -0.01 0.00 0.00 | 0.06 0.06 | -1.73 -1.71", "C3 | 1.89 -0.47 -1.78 | 0.00 0.00 0.00 | 0.01 0.01 | -1.98 -1.99", "C4 | 0.54 1.87 -1.78 | 0.00 0.00 0.00 | 0.01 0.01 | -1.98 -1.99", "C5 | -2.82 0.37 0.61 | -0.02 0.01 -0.02 | 0.38 0.43 | -2.53 -2.46", "C6 | -1.09 -2.62 0.61 | 0.00 0.05 -0.01 | 0.38 0.05 | -2.53 -2.85", "C7 | -1.09 -0.63 3.30 | 0.01 0.03 -0.02 | 0.31 0.04 | -2.57 -2.83", "Si1 | -1.10 -2.47 -1.25 | 0.00 -0.01 0.03 | 0.09 0.05 | 2.88 2.89", "Si2 | 0.48 -3.31 1.32 | -0.04 0.01 -0.03 | 0.03 0.01 | 2.87 2.87", "Si3 | -1.09 1.16 3.80 | 0.01 -0.02 0.02 | 0.03 0.00 | 2.85 2.87", "Si4 | -2.65 -3.32 1.31 | 0.04 0.01 -0.03 | 0.03 0.00 | 2.88 2.88"]}, "curves_in_HSE06": {"columns": "x | Q in u½Å | the cell's energy in eV above its own minimum, of C_Si–Mg_Si(+1) | of C_Si–Mg_Si(0). Brackets mark a point that the curve leaves out, as one charge's electrons are changing their state there or before it, and a dash one that wasn't obtained.", "points": ["-3.59 | -2.97 | 2.602 | –", "-2.64 | -2.18 | 1.403 | –", "-1.70 | -1.41 | 0.591 | –", "-0.80 | -0.66 | 0.134 | (0.521)", "0.00 | 0.00 | 0.000 | (0.249)", "0.25 | 0.21 | 0.014 | 0.147", "0.50 | 0.41 | 0.055 | 0.067", "0.75 | 0.62 | 0.125 | 0.017", "1.00 | 0.83 | 0.222 | 0.000", "1.72 | 1.42 | 0.649 | 0.148", "2.44 | 2.02 | (1.194) | 0.610", "3.17 | 2.62 | – | 1.408", "3.92 | 3.24 | – | 2.606"]}, "host_crystal": {"primitive_cell_Å": ["3.0779 0.0000 0.0000", "-1.5390 2.6655 0.0000", "0.0000 0.0000 10.0772"], "supercell_matrix": [[0, 4, 0], [2, -1, -1], [-5, -2, 0]], "nearest_image_Å": 12.3, "means_over_directions_in_r²SCAN": {"optical_permittivity": 6.64, "static_permittivity": 10.0, "mean_longitudinal_optical_phonon_meV": 121}, "masses_of_one_band_and_valley_in_HSE06": {"electron": {"density_of_states": 0.35, "harmonic_mean": 0.34}, "hole": {"density_of_states": 1.6, "harmonic_mean": 0.68}}}, "notes_on_the_results": {"notes_with_values_in_HSE06_unless_they_name_another_method": ["In the search for starts C_Si–Mg_Si(+1) had another spin within 0.1 eV, so its spin is undecided.", "In the search for starts C_Si–Mg_Si(0) had another spin within 0.1 eV, so its spin is undecided.", "In HSE06 and DD-r²SCAN the carrier changes its orbital on the defect between the minima. The curves keep to one orbital, so barriers beyond that change are less sure."]}, "run_times": ["HSE06 relaxation and search for lower electronic states in our DFT code, 3 runs (160 atoms): 26 to 36 s each on one H100.", "HSE06 in our DFT code: both charges' relaxations, the points of both curves, and the searches for lower electronic states (160 atoms): 205 s on one H100.", "HSE06 relaxation of the perfect supercell, and band edges in the primitive cell, in our DFT code (160 atoms): 12 s on one H200.", "HSE06 electron–phonon couplings with the band edges in our DFT code (160 atoms): 121 s on one H100.", "DD-r²SCAN in our DFT code: both charges' relaxations, the points of both curves, and the searches for lower electronic states (160 atoms): 273 s on one H100.", "DD-r²SCAN relaxation of the perfect supercell, and band edges in the primitive cell, in our DFT code (160 atoms): 15 s on one H100.", "HISS in our DFT code: both charges' relaxations, the points of both curves, and the searches for lower electronic states (160 atoms): 376 s on one H100.", "HISS relaxation of the perfect supercell, and band edges in the primitive cell, in our DFT code (160 atoms): 33 s on one H200.", "r²SCAN in our DFT code: both charges' relaxations, the points of both curves, and the searches for lower electronic states (160 atoms): 1,047 s on 32 vCPUs (AMD EPYC 9755).", "r²SCAN relaxation of the perfect supercell, and band edges in the primitive cell, in our DFT code (160 atoms): 17 s on 32 vCPUs (AMD EPYC)."]}